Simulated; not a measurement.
{"formula": "Ca2SnGeTe4", "space_group": "P2/m", "property": "lattice thermal conductivity", "of": {"temperature_K": 300}, "method": {"name": "harmonic phonons by finite displacements in r²SCAN+rVV10", "program": "Our DFT code for the forces and phonopy 4.13 for the interpolation, with our own scripts for the force constants and sums", "known_error": "In our tests of r²SCAN, 11 of 136 crystals with a measured structure had an imaginary mode, and in 7 crystals whose lowest mode was at 20i to 73i cm⁻¹, VASP's lay within 9 cm⁻¹ of it."}, "notes": ["Wavevectors q are in the reciprocal axes of the conventional cell.", "The values leave out spin–orbit coupling.", "The remaining notes are on the crystal's structure and ground state.", "The gap in r²SCAN+rVV10 is typically 20 to 30% too narrow, by our tests.", "With spin–orbit coupling a gap in r²SCAN+rVV10 is usually too narrow, so it needn't be nearer the real one than the gap without."], "values": {"conductivity_W_per_m_K": null}, "structure": {"cell": {"a": 7.668, "b": 4.421, "c": 7.736, "beta": 109.24}, "sites": [["Ca", "1a", 0, 0, 0], ["Ca", "1e", 0.5, 0.5, 0], ["Sn", "1f", 0, 0.5, 0.5], ["Ge", "1g", 0.5, 0, 0.5], ["Te", "2m", 0.2566, 0, 0.7458], ["Te", "2n", 0.2615, 0.5, 0.2607]], "relaxed_in": "r²SCAN+rVV10", "starting_structure": "a calculated one from the Alexandria database"}, "ground_state": {"method": "r²SCAN+rVV10", "program": "our DFT code", "energy_above_hull_meV_per_atom": 86, "magnetic_order": "none"}, "notes_on_the_results": {"notes": ["No conductivity was calculated, since the Boltzmann equation needs every phonon to be real.", "There are imaginary modes at 2 of the 8 wavevectors that were calculated. The lowest calculated mode is 19i cm⁻¹ at q = (1/2, 0, 1/2). It has 81% of its kinetic energy on Ge and 19% on Te, and moves the atoms mostly along b. Ge moves furthest. So the crystal would probably distort at 0 K, unless zero-point motion prevents it. Heat can make such a structure stable, which harmonic phonons can't show."]}, "run_times": {"this_property": ["Our DFT code, r²SCAN+rVV10 single point, 25 runs (8 atoms, 96 k-points): 36 to 52 s each on 4 vCPUs (Intel Xeon), summing to 19 min.", "Our DFT code, r²SCAN+rVV10 single point, 53 runs (16 atoms, 48 k-points): 11 to 55 s each on 16 vCPUs, summing to 22 min.", "Our DFT code, r²SCAN DFPT permittivity and Born charges with their ground state (8 atoms, 96 k-points, further k-points of its own for the field's response): 72 s on 16 vCPUs (Intel Xeon).", "phonopy, phonon spectrum and thermal properties from given force constants (8 atoms): 3 s on 4 vCPUs (AMD EPYC).", "phonopy, phonon density of states from given force constants (8 atoms): 3 s on 4 vCPUs (AMD EPYC).", "Together these used 7.4 vCPU-hours."]}}